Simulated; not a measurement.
{"formula": "SrGa2Se2S2", "space_group": "Cccm", "property": "band gap", "method": {"name": "HSE06, without phonons or spin–orbit coupling, but for the values that name the coupling", "program": "dft", "known_error": "In our tests on 150 semiconductors to which it gave 1 to 4 eV, HSE06 missed the measured gap by 0.3 eV on average, and was up to about 1 eV too narrow in ionic ones."}, "notes": ["HSE06's band edges were sought on its k-mesh, at points where the ground state's bands lie at or near their edges, and where its own levels pointed to a narrower gap. So a place that symmetry doesn't fix is usually taken from those bands, and is only rough.", "Coordinates of k are in the reciprocal axes of the conventional cell."], "structure": {"cell": {"a": 6.145, "b": 10.638, "c": 10.711}, "sites": [["Sr", "4a", 0, 0, 0.25], ["Ga", "8l", 0.0061, 0.2637, 0], ["Se", "8k", 0.25, 0.25, 0.3296], ["S", "8l", 0.2292, 0.0873, 0]], "relaxed_in": "r²SCAN+rVV10", "starting_structure": "a calculated one, made by putting other elements into a structure from the Materials Project or the Crystallography Open Database and relaxing it with the learned potential PET-OMat"}, "values": {"band_gap_eV": 3.23, "gap_type": "indirect", "valence_top_at": "near k = (0, 0.44, 0)", "conduction_bottom_at": "zone-boundary point k = (0, 1, 0)", "least_direct_gap_eV": 3.31, "least_direct_gap_at": "zone-boundary point k = (0, 1, 0)", "band_gap_with_spin_orbit_eV": 3.21}, "ground_state": {"method": "r²SCAN+rVV10", "program": "dft", "energy_above_hull_meV_per_atom": 15, "band_gap_eV": 2.57, "magnetic_order": "none"}, "notes_on_the_results": {"notes": ["The gap with spin–orbit coupling is HSE06's, less the 0.02 eV that the coupling takes from the gap in r²SCAN on this structure."]}, "run_times": {"this_property": ["HSE06 single point with band energies (14 atoms, 32 k-points, bands at 3 k-points): 32 s on 16 vCPUs (AMD EPYC).", "r²SCAN single point, 2 runs (14 atoms): 15 s (32 k-points) and 18 s (108 k-points) on 4 vCPUs (AMD EPYC).", "r²SCAN single point with band energies (14 atoms, 32 k-points, bands at 55 k-points): 15 s on 16 vCPUs (AMD EPYC).", "r²SCAN single point with band energies (14 atoms, 32 k-points, bands at 11 k-points): 13 s on 4 vCPUs (AMD EPYC).", "r²SCAN+SOC single point with band energies (14 atoms, 32 k-points, with a search for the band edges over many further k-points): 18 s on 16 vCPUs (AMD EPYC).", "Together these used 20 vCPU-minutes.", "Of these, the runs added for a study of the band edges with spin–orbit coupling (methods run: r²SCAN, r²SCAN+SOC) used 12 vCPU-minutes.", "A calculation may also rest on runs that weren't added for it."]}}